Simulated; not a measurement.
{"formula": "ZrTeSe4", "space_group": "C2/m", "property": "spin–orbit splittings at the band edges", "method": {"name": "r²SCAN with spin–orbit coupling", "program": "dft", "known_error": "In our tests on 11 semiconductors with no atom heavier than tellurium, r²SCAN's split-off energies were typically 5% under the measured ones (in Carrier and Wei, arXiv:cond-mat/0403409), while its gaps are usually too narrow, and its spin splittings have had only one test against measurement (Sakano et al., arXiv:1205.3005)."}, "notes": ["The bands, and so the gap, were made self-consistent with spin–orbit coupling, with no atom moved.", "The crystal has an inversion, which with time reversal keeps every level twofold, so no band's spins are split.", "Coordinates of k are in the reciprocal axes of the conventional cell.", "The remaining notes are on the crystal's structure and ground state.", "Without spin–orbit coupling, a narrow gap in r²SCAN+rVV10 of a compound of Sb, Te, Hg or Tl can be too wide as well as too narrow.", "With spin–orbit coupling a gap in r²SCAN+rVV10 is usually too narrow, so it needn't be nearer the real one than the gap without."], "values": {"r²SCAN_gap_without_the_coupling_eV": 0.73, "r²SCAN_gap_with_the_coupling_eV": 0.6, "valence_top_at": "zone-boundary point k = (0, 0, 0.5)", "conduction_bottom_at": "zone-boundary point k = (0, 0, 0.5)", "valence_spin_splitting_meV": 0, "valence_spin_splitting_coefficient_α_eV_Å": 0, "conduction_spin_splitting_meV": 0, "conduction_spin_splitting_coefficient_α_eV_Å": 0}, "structure": {"cell": {"a": 13.99, "b": 3.855, "c": 6.821, "beta": 118.74}, "sites": [["Zr", "2a", 0, 0, 0], ["Te", "2d", 0, 0.5, 0.5], ["Se", "4i", 0.1309, 0, 0.808], ["Se", "4i", 0.374, 0, 0.7133]], "relaxed_in": "r²SCAN+rVV10", "starting_structure": "a calculated one from the Alexandria database"}, "ground_state": {"method": "r²SCAN+rVV10", "program": "dft", "energy_above_hull_meV_per_atom": 65, "magnetic_order": "none"}, "notes_on_the_results": {"notes": ["Without the coupling, the conduction edge at the zone-boundary point k = (0, 0, 0.5) has three levels within 466 meV. With it, the second pair of levels there lies 396 meV higher than the first, and the third 632 meV higher. The closest fit to one threefold level has a split-off energy of 360 meV. That doesn't count as a value, since levels so far apart may be unrelated, and fit by chance.", "Without the coupling, the valence edge isn't a threefold level that lies clear of the other bands, so it gets no split-off energy."]}, "run_times": {"this_property": ["r²SCAN single point, 2 runs (6 atoms): 9 s (60 k-points) and 14 s (240 k-points) on 4 vCPUs.", "r²SCAN single point with band energies (6 atoms, 135 k-points, bands at 214 k-points): 7 s on 16 vCPUs (AMD EPYC).", "r²SCAN single point with band energies (6 atoms, 135 k-points, bands at 5 k-points): 11 s on 4 vCPUs (Intel Xeon).", "r²SCAN+SOC single point with band energies (6 atoms, 96 k-points, with a search for the band edges over many further k-points): 10 s on 16 vCPUs (AMD EPYC).", "Together these used 6.8 vCPU-minutes."]}}